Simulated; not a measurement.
{"material": "HfO2 with Mg on 9.38% of the cation sites and compensating vacancies on 4.69% of the O sites, stress-free", "series": ["Fluorite oxides with 3 Mg on cation sites and 3 anion vacancies, in a cell of 32 formula units, stress-free: the host changes", "HfO2 with 3 X on cation sites and 3 anion vacancies, in a cell of 32 formula units, stress-free: the element X changes", "HfO2 with n Mg on cation sites and n anion vacancies, in a cell of 32 formula units, stress-free: the number n changes"], "method": "Plane-wave PAW DFT in our DFT code, with static nuclei, in a neutral periodic cell of 32 formula units, Hf29Mg3O61. Structures were searched with the learned potential PET-MAD, which also proposed the steps, and relaxed on r²SCAN+rVV10's forces at the k-point (¼, ¼, ¼). Values in r²SCAN, PBEsol and LDA are each relaxed again in that functional, on its own lattice, and HSE06's are single points on the r²SCAN+rVV10 structures. Energies, gaps and charges are taken on four k-points that include Γ, after a search for lower electronic states, which also tries spin in the main method, and in the others if the gap is narrow. A gap is between the last filled and the first empty level there, a defect's included. The smooth cutoff is centred at 570 eV, or 510 eV in HSE06. The cell's edges are free and its angles held. The polar phase's long axis is a, its polar and spacer layers alternate along b, and its polar axis is c. Space groups are those of the pure oxides. The starting state was tested for a plateau by relaxing its atoms further, towards 0.001 eV/Å, and then its cell if they moved, and any fall of over 0.5 meV per formula unit was kept. The reversed states and any minimum on a route weren't tested so. The cations are in one fixed quasi-random arrangement. Coordinations are Hoppe's effective ones, with their weighted bond lengths. The dopants' and vacancies' sites aren't searched again in the reversed state, so it can differ in energy. Uniform reversal is a climbing elastic band on which the rows of anions along c are held in step, as is the ions' net shift along a and b. The atoms are otherwise free. A barrier is its top over the starting state. That top wasn't tested for a second unstable direction, so a lower way may lie beside it. The polarisation is half the charge that a reversal moves along c, by Berry phases. Those phases, and the images' and the reversed state's energies, are at (¼, ¼, ¼). The steepest slope is the field along c at which the band's own path would run downhill throughout. Nothing is relaxed in a field, so it only estimates the intrinsic coercive field. Real films switch by nuclei and moving walls, at lower fields.", "known_errors": ["The checks against measurements give mean differences, for r²SCAN+rVV10 unless another method is named. Our marks were set beforehand. A value's is in brackets, and changes between compositions or stresses have to be within 50% of their size, with 80% going the right way.", "The polarisation by the tetragonal route, against spontaneous ones inferred from Y-doped HfO2 films: 12% off on 3 values (mark 20%). This met our marks.", "That polarisation, against √3 times the remanent one of (111) HfO2 films with Ce, Y or Zr: 2.1 times as large on 5 values (mark 20%); the changes are 46% off; 2 of 2 go the right way. This missed our marks. A remanent value counts only the part of a film that is polar and switches.", "The steepest slope of a uniform reversal's energy against its polarisation, on the route where it's least, against the coercive fields along c of (111) HfO2 films with Ce, Y or Zr: 7.7 times as large on 5 values (mark 50%). This missed our marks. Films switch by nuclei and moving walls.", "Barriers have no measured values. Other dopants weren't checked, nor the effects of vacancies or strain.", "VASP's r²SCAN+rVV10 differs by 4% on 22 barriers (of 74 meV per formula unit on average).", "In undoped crystals, on 24 barriers (of 106 meV per formula unit on average), the differences from the RPA are 5% for r²SCAN+rVV10, 7% for r²SCAN, 5% for PBEsol, 9% for LDA and 12% for HSE06.", "The free path is searched twice, the second time harder, and the lower sound one is kept. ", "Our DFT code warns that the Berry phases' mesh is coarse, but 2×2×4 k-points changed 15 polarisations by 0.3% at most.", "Another quasi-random arrangement of the dopants changed 48 uniform barriers by 11% on average, and 37 meV per formula unit at most."], "starting_state": {"r²SCAN+rVV10": {"a_b_c_A": [5.187, 5.02, 5.05], "volume_per_cation_site_A3": 32.87, "by_element": {"Mg": {"coordination": 5.2, "bond_A": 2.089, "bader_charge_e": 1.76}, "Hf": {"coordination": 6.5, "bond_A": 2.12, "bader_charge_e": 2.72}, "O": {"coordination": 3.4, "bond_A": 2.118, "bader_charge_e": -1.38}}, "mean_anion_shifts_from_fluorite_A": {"tetragonal_along_a": 0.302, "polar_along_c": 0.231, "antipolar_along_c": 0.239}}, "gap_eV": {"r²SCAN+rVV10": 4.14, "HSE06": 5.25}}, "uniform_reversal": {"by the tetragonal structure": {"motion": "The threefold oxygens go back through their fluorite sites, and the same layers end polar.", "no_band_to_a_reversed_state": "In r²SCAN+rVV10 the reversed state distorted past our own limits for counting it as that phase, or changed its variant. It ended 0.23 Å rms from the pure polar phase, with 4 atoms over 0.7 Å from its sites, and 29% of the way to the tetragonal phase.", "r²SCAN+rVV10": {"tetragonal_minimum": "a distorted one, in which only 44% of the Hf and Zr that could have eight bonds keep them", "anions'_mean_travel_against_the_cations_A": 0.196, "effective_charge_of_an_anion_over_that_travel_e": -2.03, "images": {"charge_switched_uC_per_cm2": [0.0, 5.7, 11.7, 18.4, 25.7, 32.3, 37.0], "energy_meV_per_formula_unit": [0.0, 8.9, 21.9, 26.7, 17.0, -8.8, -23.6], "largest_force_left_eV_per_A": 0.06}}, "top": {"r²SCAN+rVV10": {"a_b_c_A": [5.142, 5.048, 5.055], "volume_per_cation_site_A3": 32.8, "by_element": {"Mg": {"coordination": 5.0, "bond_A": 2.09, "bader_charge_e": 1.77}, "Hf": {"coordination": 6.4, "bond_A": 2.121, "bader_charge_e": 2.73}, "O": {"coordination": 3.3, "bond_A": 2.121, "bader_charge_e": -1.38}}, "mean_anion_shifts_from_fluorite_A": {"tetragonal_along_a": 0.243, "polar_along_c": 0.129, "antipolar_along_c": 0.12}}, "gap_eV": {"r²SCAN+rVV10": 4.6, "HSE06": 5.71}}}, "with the layers changing roles": {"motion": "The spacer layers turn polar as the polar ones turn into spacers. Halfway is the Pbcn structure, or the tetragonal one where the antipolar shift vanishes.", "no_band_to_a_reversed_state": "In r²SCAN+rVV10 the reversed state relaxed to a structure nearer to the tetragonal phase. It ended 0.27 Å rms from the pure tetragonal phase, with 0 atoms over 0.7 Å from its sites, and 16% of the way to the antipolar phase."}, "across the cation planes": {"motion": "The threefold oxygens go on through a plane of cations, by the Pbcm structure. That moves charge the opposite way to the other two routes.", "no_band_to_a_reversed_state": "In r²SCAN+rVV10 the reversed state relaxed to a structure nearer to the tetragonal phase. It ended 0.38 Å rms from the pure tetragonal phase, with 5 atoms over 0.7 Å from its sites, and 32% of the way to the polar phase."}}, "run_times": ["tighter r²SCAN+rVV10 relaxations of the phases in our DFT code, 13 runs (93 atoms): 54 to 200 s each on 8 vCPUs (AMD EPYC, Intel Xeon).", "one route's r²SCAN+rVV10 relaxations and elastic bands in our DFT code, with starts and steps from PET-MAD, 3 runs (93 atoms): 378 to 1,424 s each on 4 vCPUs (AMD EPYC).", "r²SCAN+rVV10 single points in our DFT code, with a search for lower electronic states and Bader charges (93 atoms): 662 s on 16 vCPUs (AMD EPYC).", "the phases, bands and saddle relaxed again in r²SCAN, in our DFT code, with steps from PET-MAD (93 atoms): 269 s on 8 vCPUs (AMD EPYC).", "tighter r²SCAN relaxations of the phases in our DFT code (93 atoms): 227 s on 8 vCPUs (AMD EPYC).", "r²SCAN single points in our DFT code, with a search for lower electronic states (93 atoms): 207 s on 16 vCPUs (AMD EPYC).", "the phases, bands and saddle relaxed again in PBEsol, in our DFT code, with steps from PET-MAD (93 atoms): 138 s on 8 vCPUs (AMD EPYC).", "tighter PBEsol relaxations of the phases in our DFT code (93 atoms): 172 s on 8 vCPUs (AMD EPYC).", "PBEsol single points in our DFT code, with a search for lower electronic states (93 atoms): 62 s on 16 vCPUs (AMD EPYC).", "the phases, bands and saddle relaxed again in LDA, in our DFT code, with steps from PET-MAD (93 atoms): 175 s on 8 vCPUs (AMD EPYC).", "tighter LDA relaxations of the phases in our DFT code (93 atoms): 163 s on 8 vCPUs (AMD EPYC).", "LDA single points in our DFT code, with a search for lower electronic states (93 atoms): 152 s on 16 vCPUs (Intel Xeon).", "HSE06 single points in our DFT code, with a search for lower electronic states (93 atoms): 43 s on one H200.", "r²SCAN+rVV10 single points in our DFT code, with a search for lower electronic states and Berry phases (93 atoms): 274 s on 8 vCPUs (AMD EPYC).", "r²SCAN+rVV10 single points in our DFT code, with a search for lower electronic states, 2 runs (93 atoms): 150 to 254 s each on 8 vCPUs (AMD EPYC)."]}